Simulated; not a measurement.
{"formula": "BiCuF6", "space_group": "C2/m", "property": "effective masses", "method": {"name": "r²SCAN+rVV10 without spin–orbit coupling or phonons, as the bare bands' conductivity masses, averaged over each edge's carriers at 300 K", "program": "The DFT code and BoltzTraP2 26.3.1"}, "notes": ["A carrier's mass is the harmonic mean over directions.", "The distance to the next band is the least at one k-point, among the states within 0.1 eV of the edge.", "Spin–orbit coupling on its heavy atoms can change the masses markedly.", "The moments are held in their order, which a real crystal may have lost at 300 K. Another order, even of nearly the same energy, can halve or double a heavy mass.", "The remaining notes are on the crystal's structure and ground state.", "Without a U, the gap in r²SCAN+rVV10 of a compound with moments on an open d shell can be several times too narrow.", "r²SCAN+rVV10 can choose the wrong magnetic order, or give one to a crystal that really has none."], "caution": "Some of these results are doubtful; see the notes after them.", "structure": {"cell": {"a": 5.541, "b": 7.491, "c": 4.813, "beta": 100.91}, "sites": [["Bi", "2a", 0, 0, 0], ["Cu", "2d", 0, 0.5, 0.5], ["F", "4i", 0.2146, 0, 0.6488], ["F", "8j", 0.1547, 0.333, 0.772]], "relaxed_in": "r²SCAN+rVV10", "starting_structure": "a calculated one from the Alexandria database"}, "values": {"electron_mass_mₑ": 10, "electron_masses_by_direction_mₑ": {"at 2° from the normal to the bc plane": 7.4, "at 2° from c": 11, "along b": 14}, "electron_mass_within_layers_mₑ": 8.9, "electron_density_of_states_mass_mₑ": 9.1, "effective_density_of_conduction_states_at_300_K_per_cm3": 6.9e+20, "distance_to_the_next_conduction_band_of_its_spin_eV": 0.0, "hole_mass_mₑ": 1.7, "hole_masses_by_direction_mₑ": {"at 5° from [10−1]": 0.64, "at 13° from [101]": 6.7, "along b": 34}, "hole_mass_within_layers_mₑ": 1.2, "hole_density_of_states_mass_mₑ": 7.0, "effective_density_of_valence_states_at_300_K_per_cm3": 4.6e+20, "distance_to_the_next_valence_band_of_its_spin_eV": 0.29}, "ground_state": {"method": "r²SCAN+rVV10", "program": "dft", "energy_above_hull_meV_per_atom": 80, "magnetic_order": "antiferromagnetic"}, "notes_on_the_results": {"notes": ["The gap of these bands, 1.56 eV, is well under HSE06's, 2.98, but HSE06 can overstate the gaps of such compounds, so either may be the nearer.", "The magnetic cell is twice as large as the crystal's primitive cell. That folds the bands, so the next band can be the same one, brought from another wavevector."], "on_the_method": {"known_error": "We have no test on magnets or on bands as narrow as its electrons', whose masses depend strongly on the functional, and whose real carriers often hop as small polarons."}}, "run_times": {"this_property": ["r²SCAN+rVV10 single point with band energies, 6 runs (16 atoms, 216 k-points, spin-polarised): from 15 s (bands at 1 k-point) to 37 s (bands at 320 k-points) on 16 vCPUs, summing to 2.5 min.", "BoltzTraP2, band interpolation and Boltzmann transport (16 atoms, 10 bands, 604 irreducible k-points): 11 s on 4 vCPUs (AMD EPYC).", "Together these used 41 vCPU-minutes."]}}